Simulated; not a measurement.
{"formula": "Si2TeSe3", "space_group": "Cm", "property": "dielectric response", "method": {"name": "r²SCAN perturbation theory for the field, and r²SCAN+rVV10 finite displacements for the vibrations, at 0 K", "program": "dft", "known_error": "In our tests against measurements, in r²SCAN, electronic permittivities of main-group and closed-shell compounds were typically 4% too high (65 crystals), and static ones under 20 were 4% off (85, mostly measured at room temperature)."}, "notes": ["In our tests on crystals that have gaps under 1.5 eV and no Pb or Bi, the electronic permittivity was up to 40% off.", "The indices and the reflectance, at normal incidence, hold well below the gap and above the vibrations, and the polarisability is by Clausius and Mossotti's relation. A single permittivity is a mean over directions, and the single index and the reflectance follow from the mean electronic permittivity. The principal indices are listed lowest first, and the birefringence is their spread.", "Tensors have x along a and y in the plane of a and b, and a Born tensor is that of the atom at its site's listed position, with a row for each direction of the field. An element's sites are numbered in the structure's order.", "The listed frequencies are harmonic, at Γ and transverse, with each degenerate set given once. Stability away from Γ wasn't calculated.", "The static permittivity is for a cell that keeps its shape, so it leaves out any part from a piezoelectric strain.", "The values leave out spin–orbit coupling.", "The remaining notes are on the crystal's structure and ground state.", "The gap in r²SCAN+rVV10 is typically 20 to 30% too narrow, by our tests."], "caution": "Some of these results are doubtful; see the notes after them.", "structure": {"cell": {"a": 11.356, "b": 5.985, "c": 6.254, "beta": 122.02}, "sites": [["Si", "4b", 0, 0.2455, 0], ["Te", "2a", 0.3642, 0, 0.6309], ["Se", "2a", 0.1269, 0, 0.9208], ["Se", "2a", 0.6197, 0, 0.3191], ["Se", "2a", 0.88, 0, 0.0957]], "relaxed_in": "r²SCAN+rVV10", "starting_structure": "a calculated one from the Open Quantum Materials Database"}, "values": {"static_permittivity": 6.55, "electronic_permittivity": 5.28, "ionic_permittivity": 1.27, "refractive_index": 2.3, "principal_refractive_indices": [2.05, 2.235, 2.578], "birefringence": 0.528, "reflectance_below_the_gap": 0.155, "electronic_polarisability_Å3_per_formula_unit": 25.3, "static_permittivity_tensor": [[4.59, 0, 0.36], [0, 9.83, 0], [0.36, 0, 5.24]], "electronic_permittivity_tensor": [[4.37, 0, 0.32], [0, 6.65, 0], [0.32, 0, 4.83]], "born_charges_e": [{"site": "Si", "mean": 2.33, "tensor": [[1.22, -0.06, 0.07], [-0.02, 4.28, -0.14], [0.03, -0.26, 1.47]]}, {"site": "Te", "mean": -0.81, "tensor": [[-0.17, 0, -0.13], [0, -1.59, 0], [0, 0, -0.66]]}, {"site": "Se1", "mean": -1.27, "tensor": [[-0.91, 0, 0.08], [0, -2.32, 0], [-0.08, 0, -0.58]]}, {"site": "Se2", "mean": -1.3, "tensor": [[-0.39, 0, -0.26], [0, -2.27, 0], [-0.1, 0, -1.25]]}, {"site": "Se3", "mean": -1.27, "tensor": [[-0.97, 0, 0.18], [0, -2.4, 0], [0.11, 0, -0.45]]}], "infrared_active_frequencies_cm-1": [48, 76, 97, 100, 109, 111, 176, 189, 225, 325, 344, 365, 419, 448, 481], "permittivity_that_each_adds": [0.0, 0.0, 0.03, 0.0, 0.02, 0.0, 0.0, 0.0, 0.0, 0.03, 0.02, 1.01, 0.09, 0.06, 0.0], "other_optical_frequencies_cm-1": [], "highest_polar_longitudinal_frequency_cm-1": 481}, "ground_state": {"method": "r²SCAN+rVV10", "program": "dft", "energy_above_hull_meV_per_atom": 31, "magnetic_order": "none"}, "notes_on_the_results": {"notes": ["Of the 1.27 that the ions add to the mean permittivity, 1.01 comes from the vibration at 365 cm⁻¹ (kinetic energy 85% Si and 15% Se). The polar vibrations' mean frequency, weighted by what each adds and taken over inverse squares, is 370 cm⁻¹. That leaves out those under 325 cm⁻¹, which together add only 0.06.", "The lowest optical vibration's kinetic energy is 69% Se and 31% Te, and the highest one's 90% Si.", "The stiffness against its softest strain is too small, or too uncertain, to tell whether the structure is mechanically stable."]}, "run_times": {"this_property": ["r²SCAN+rVV10 finite-difference Γ-point phonons with their ground state (6 atoms, 96 k-points): 67 s on 16 vCPUs (AMD EPYC).", "r²SCAN DFPT permittivity and Born charges with their ground state (6 atoms, 96 k-points, further k-points of its own for the field's response): 24 s on 16 vCPUs (AMD EPYC).", "Together these used 24 vCPU-minutes."]}}